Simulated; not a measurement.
{"what": "Modifying a surface, as before an etch: added HF, on fluorinated monoclinic ZrO₂(001), with 7.5 bridging F per nm²", "coverage": "8 HF molecules in the cell, which is 7.5 per nm², or 2 for each (1×1) cell of the unreconstructed face", "series": "The coverage changes, through 1, 2, 4, 6 and 8 in the cell.", "method": "Plane-wave PAW DFT in our DFT code, with a smooth cutoff centred on 570 eV, a Γ-centred 2×2 mesh, a dipole correction, and Gaussian smearing of 0.02 eV, extrapolated to zero. Slabs and gases were relaxed in r²SCAN+rVV10. RPBE, rev-vdW-DF2 and HSE06 are single points on the r²SCAN+rVV10 structures and lattice, and of those only rev-vdW-DF2 has dispersion. The cell keeps the untreated lattice, so a modified layer can be strained. Energies have no zero-point, thermal or spin–orbit terms, and none is a barrier. Each slab's energy had a search for lower electronic states, spin-polarised ones included (a lighter one in HSE06). Each gas is the lowest of a few shapes, in each functional's own lowest spin, which needn't be the measured ground state.", "starting_surface": "Zr₃₂F₁₆O₅₆, over 107.3 Å². The slab was cut from the bulk crystal, with 4 trilayers, of which the lowest is held. Water was split on it, at places that were sought with the learned potential PET-MAD and ranked in r²SCAN+rVV10, and each OH was then replaced by F. Its back has the same ending, which is held too.", "search": "Basin hopping with short anneals, on the learned potentials PET-MAD-XS and PET-MAD-S (1.6), which have no spin, tried 19,585 structures, with the added atoms on the surface, in its bonds and beneath it. From the lowest, 200 more were tried on another learned potential. The surface's own atoms could move, but none was added or lost. A structure didn't count if a molecule had come off (but for a hydride that hydrogen bonds hold), if two like added atoms had bonded, if one lay among the held atoms, or if it stood over 6 Å above the starting top. DFT calculated 20 of them and relaxed 11, with PET-MAD-S choosing the optimiser's steps. The lowest in this cell needn't be the real surface's form, nor one that it can reach.", "known_errors": "This surface's values haven't been checked against measurements. On elemental metals, r²SCAN+rVV10 overbound 14 measured adatoms by a mean 12% of their bonds (0.41 eV), and RPBE erred by 5%. Against nine measured enthalpies of reactions among main-group gases, the bare electronic energies were off by a mean 2% (0.16 eV) in r²SCAN+rVV10, 8% in RPBE, 5% in rev-vdW-DF2 and 2% in HSE06. Against four of tungsten's fluorides, which also lack spin–orbit coupling, r²SCAN+rVV10 overbound by a mean 7% (0.9 eV). Removal energies haven't been checked against measurements, and aren't etch rates. They can jump by several eV between coverages, with how well the hole heals. Of about 1,600 whose remaining atoms another calculation also reached, a fifth were over 10% lower with the rest in its lowest known form. RPBE's removal energies can be far below the others'. In one test each on Si, TiN and HfO₂, relaxing the slabs in RPBE at its own volume raised them by 1, 5 and 19% (up to 0.65 eV), which closed under a fifth of that difference. A second search, twice as hard and from another seed, ended over 0.05 eV a cell above or below the first in 3 of 78 plain overlayers, and in 33 of 76 rebuilt layers. Those 33 differed by a median 3% of the mean reaction energy (0.04 eV), and four by over 10%. On the same structures and one k-point, VASP differed from our DFT code by a mean 0.7% in both 173 reaction energies (0.01 eV) and 100 removal energies (0.03 eV). Lower structures can still have been missed. A rebuilt layer's shift of levels depends on the structure that its search ended in, which all the methods share. In 76 such layers a second search moved it by a mean 22% (0.24 eV) in r²SCAN+rVV10, and by up to 2 eV, with a change of sign. It moved 78 plain overlayers' shifts by a mean 4%, and seven of those by 0.05 to 0.5 eV.", "lowest_structure_in_r²SCAN+rVV10": "Back bonds broken in the cell: 4. Added atoms that lie beneath a neighbour, other than H on N, O or a halogen: 0. Still whole: 0 of the 8 HF. Formed, and still on the surface: 4 H₂O (4 bonded to an atom of the surface).", "reaction_energies_eV (negative is downhill)": [{"reaction": "HF(g) → HF(surface, split or whole)", "mean_from_the_starting_surface": {"r²SCAN+rVV10": -1.47, "RPBE": -0.71, "rev-vdW-DF2": -1.25, "HSE06": -1.12}, "methods_on_its_sign": "they agree", "mean_from_6_to_8_in_the_cell": {"r²SCAN+rVV10": -1.36, "RPBE": -0.63, "rev-vdW-DF2": -1.14, "HSE06": -0.95}}], "taking_off_an_atom": {"about": "The energy to take one atom of the surface into the gas, alone or with ligands from within 5 Å. PET-MAD-S ranked up to 12 unlike atoms that have enough within that reach, mostly with only their own and the nearest others, and DFT relaxed what the easiest of those left behind. That had no further search, so each value is an upper bound on its reaction's energy in this cell. A lone atom was taken from a modified site. Bonds and moves are net changes, since a like atom can drop into the hole. Only these products were tried.", "from_this_surface": [{"leaves_as": "ZrF₄(g)", "its_unpaired_electrons_in_r²SCAN+rVV10": 0, "energy_eV": {"r²SCAN+rVV10": 4.59, "RPBE": 1.04, "rev-vdW-DF2": 3.65, "HSE06": 2.9}, "methods_on_the_sign": "they agree", "bonds_cut": {"Zr–O": 3, "Zr–F": 3}, "its_ligands": "It had 4 of its 4 ligands already.", "atoms_tried": 2, "largest_move_of_the_rest_Å": 2.27}, {"leaves_as": "H₂O(g)", "its_unpaired_electrons_in_r²SCAN+rVV10": 0, "energy_eV": {"r²SCAN+rVV10": 1.14, "RPBE": 0.3, "rev-vdW-DF2": 0.95, "HSE06": 0.72}, "methods_on_the_sign": "they agree", "bonds_cut": {"Zr–O": 1}, "its_ligands": "It had 2 of its 2 ligands already.", "atoms_tried": 3, "largest_move_of_the_rest_Å": 0.48}]}, "the_modified_layer": {"about": "All in r²SCAN+rVV10, as means over each group. For the surface's own atoms, two numbers are the values before and after the modification. Bonds are judged by distance. A back bond joins two of the starting surface's atoms, other than H and terminal groups, and counts as broken once it's 25% longer or another atom has gone into it. ICOHP (more negative for a stronger covalent bond, and not a bond energy) and the bond order ICOBI come from our DFT code's own, still provisional projection, and compare only between bonds of the same elements. Bader's charges are left out where their basins are in doubt. Löwdin's depend on the projection, and show only trends.", "added_atoms": [{"atoms": "4 F, bonded to 1 Zr", "height_over_those_Å": 1.81, "Bader_charge_e": -0.74, "Löwdin_charge_e": -0.5, "F–Zr": {"length_Å": 1.996, "ICOHP_eV": -5.35, "ICOBI": 0.63}}, {"atoms": "4 F, bonded to 2 Zr", "height_over_those_Å": 1.1, "Bader_charge_e": -0.73, "Löwdin_charge_e": -0.42, "F–Zr": {"length_Å": 2.084, "ICOHP_eV": -4.02, "ICOBI": 0.43}}, {"atoms": "8 H, bonded to 1 O", "height_over_those_Å": 0.31, "Bader_charge_e": 0.65, "Löwdin_charge_e": 0.43, "H–O": {"length_Å": 0.971, "ICOHP_eV": -9.27, "ICOBI": 0.75}}], "lowest_and_highest_added_atom_over_the_starting_top_Å": [-0.22, 0.91], "mean_distance_to_the_nearest_like_added_atom_Å": {"F": 2.64, "H": 1.59}, "the_surface's_atoms": [{"atoms": "4 O, bonded to 2 H of the added atoms", "rise_Å": 0.81, "Bader_charge_e": [-1.19, -1.23], "change_of_Löwdin_charge_e": -0.03, "back_bonds_an_atom": {"before": 2.0, "kept": 1.0, "broken": 1.0}, "kept_back_bonds": {"to": "Zr", "length_Å": [1.968, 2.325], "ICOHP_eV": [-6.53, -2.69], "ICOBI": [0.935, 0.336]}}, {"atoms": "4 Zr, bonded to 1 F of the added atoms", "rise_Å": -0.12, "Bader_charge_e": [2.72, 2.77], "change_of_Löwdin_charge_e": 0.04, "back_bonds_an_atom": {"before": 7.0, "kept": 7.0}, "kept_back_bonds": {"to": "F, O", "length_Å": [2.154, 2.182], "ICOHP_eV": [-4.0, -3.67], "ICOBI": [0.509, 0.45]}}, {"atoms": "4 Zr, bonded to 2 F of the added atoms", "rise_Å": 0.0, "Bader_charge_e": [2.69, 2.79], "change_of_Löwdin_charge_e": 0.08, "back_bonds_an_atom": {"before": 6.0, "kept": 5.0, "broken": 1.0}, "kept_back_bonds": {"to": "F, O", "length_Å": [2.118, 2.131], "ICOHP_eV": [-4.13, -3.99], "ICOBI": [0.508, 0.481]}}], "broken_back_bonds_in_the_cell": 4}, "levels_eV": {"about": "The edges are the highest filled and lowest empty levels on the mesh, from the vacuum over the top face. The whole slab's are often states of its untreated back, so the upper half's take only levels with a third or more of their weight above about the starting slab's middle, and can jump by 1 eV or more as a level crosses that share. They are a thin slab's, which may be surface states, and aren't the bulk's ionisation energy or electron affinity.", "edges": {"r²SCAN+rVV10": {"before": {"whole_slab": [-8.14, -3.7], "upper_half": [-8.15, -3.7]}, "after": {"whole_slab": [-7.9, -3.64], "upper_half": [-8.04, -3.64]}}, "HSE06": {"before": {"whole_slab": [-8.92, -3.36], "upper_half": [-8.93, -3.36]}, "after": {"whole_slab": [-8.7, -3.32], "upper_half": [-8.84, -3.32]}}}, "rise_of_the_vacuum_level_over_the_held_atoms'_potential": {"r²SCAN+rVV10": -0.21, "RPBE": -0.19, "rev-vdW-DF2": -0.24, "HSE06": -0.19}}, "other_structures": {"others_that_r²SCAN+rVV10_relaxed_to_within_0.01_to_0.2_eV_a_cell": 2, "some_with_other_sites_or_bonds (which needn't be the next lowest)": [{"r²SCAN+rVV10_energy_above_this_one_eV_a_cell": 1.96, "added_atoms": "4 F bonded to 1 H and 1 Zr; 4 F bonded to 1 Zr; 4 H bonded to 1 F; 4 H bonded to 1 O. Broken bonds of the surface's own: 0."}]}, "structure": {"about": "Relaxed in r²SCAN+rVV10, in Cartesian Å, and without its 64 deepest atoms.", "cell": [[10.255, 0.0, 0.0], [0.0, 10.464, 0.0], [0.0, 0.0, 30.0]], "added": ["H 5.39 9.02 13.38", "H 0.26 9.02 13.38", "H 0.26 3.80 13.38", "H 5.39 3.79 13.38", "H 0.17 7.43 13.35", "H 5.30 7.43 13.34", "H 0.17 2.20 13.34", "H 5.29 2.20 13.34", "F 9.88 0.44 13.14", "F 4.75 0.44 13.14", "F 4.75 5.67 13.14", "F 9.88 5.67 13.14", "F 7.55 6.53 12.25", "F 2.43 6.53 12.25", "F 7.55 1.30 12.25", "F 2.42 1.30 12.25"], "others": ["O 5.81 8.21 13.06", "O 0.68 8.21 13.06", "O 5.80 2.98 13.06", "O 0.68 2.98 13.06", "F 8.12 9.09 12.34", "F 3.00 9.09 12.34", "F 8.12 3.86 12.33", "F 3.00 3.86 12.33", "Zr 9.06 0.24 11.33", "Zr 3.94 0.24 11.33", "Zr 9.06 5.47 11.33", "Zr 3.94 5.47 11.33", "F 5.87 9.91 11.04", "F 0.75 9.91 11.04", "F 5.88 4.67 11.04", "F 0.75 4.67 11.04", "Zr 6.82 8.04 10.97", "Zr 1.70 8.04 10.97", "Zr 6.82 2.81 10.97", "Zr 1.70 2.81 10.97", "O 10.17 7.09 10.70", "O 5.05 7.09 10.70", "O 10.17 1.86 10.70", "O 5.05 1.86 10.70", "O 8.43 9.23 9.91", "O 3.30 9.23 9.91", "O 8.43 4.00 9.91", "O 3.30 4.00 9.91", "O 7.89 1.30 9.77", "O 7.89 6.53 9.77", "O 2.76 1.30 9.77", "O 2.76 6.53 9.77", "O 6.16 8.58 8.95", "O 1.03 8.58 8.95", "O 6.16 3.35 8.95", "O 1.03 3.35 8.95", "Zr 9.47 7.65 8.73", "Zr 4.35 7.65 8.73", "Zr 9.47 2.42 8.73", "Zr 4.35 2.42 8.73"]}, "run_times": ["r²SCAN+rVV10 relaxation of the starting surface in our DFT code, with other functionals' single points (104 atoms): 1,384 s on 16 vCPUs (Intel Xeon).", "r²SCAN+rVV10 relaxations of a gas in our DFT code, with other functionals' single points, 3 runs (2 to 5 atoms): 324 to 1,851 s each on 8 vCPUs (AMD EPYC, Intel Xeon).", "relaxations with the treatment undone, on the learned potential PET-MAD-S (1.6): 86 s on 16 vCPUs (Intel Xeon).", "HSE06 single points in our DFT code, from r²SCAN+rVV10's states (104 atoms): 1,161 s on 32 vCPUs (AMD EPYC 9755).", "basin hopping on the learned potentials PET-MAD-XS and PET-MAD-S (1.6), 2 runs (120 atoms): 2,865 to 2,871 s each on 16 vCPUs (Intel Xeon).", "random changes to structures, with no calculation: 8 s on 4 vCPUs (Intel Xeon).", "relaxations with a learned potential, and not DFT (120 atoms): 33 s on one shared H100.", "r²SCAN+rVV10 relaxations of a coverage's candidates in our DFT code, with other functionals' single points (120 atoms): 2,006 s on 16 vCPUs (AMD EPYC).", "r²SCAN+rVV10 relaxations of the surfaces that products leave behind, in our DFT code, with other functionals' single points (115 atoms): 1,201 s on 16 vCPUs (AMD EPYC).", "HSE06 single points in our DFT code, from r²SCAN+rVV10's states (120 atoms): 98 s on one H100."]}